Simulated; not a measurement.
{"material": "amorphous Ta₅₈Al₄₂ oxide", "family": "optical oxide films and glasses", "design": {"base": "Ta", "second": "Al", "second_percent": 42, "third": null, "third_percent": 0, "fourth": null, "fourth_percent": 0}, "nominal_atomic_percent": {"Al": 13.64, "O": 67.53, "Ta": 18.83}, "method": "One cell of this glass, which learned potentials quenched from the melt and DFT then relaxed. One cell's values scatter about the glass's. Springs kept the hot anions from pairing. So fast a quench leaves more disorder than a real glass has, and the composition may really crystallise or unmix. VASP then calculated the cells in r²SCAN+rVV10 at one k-point, without spin. A cell counts as relaxed if no force is over 0.15 eV/Å. A learned potential proposes how the ions follow a strain or a field, and directions in which it slides are pinned. That can leave one cell's modulus a fifth too high. The moduli are Voigt's averages, an upper bound. Neighbours are counted within 1.32 times the cation's usual distance to its three nearest anions, and their means are over the cations. The mean bond length averages each kind of bond's median. The formation energy is from the elements' crystals and molecules, whose runs had their own cutoff and k-meshes, with no correction. The electrons' responses are plain r²SCAN's. The spectrum is of independent electrons on a finer mesh, with the empty bands raised by HSE06's shift. Tauc's line is fitted where α is 30,000 to 200,000 per cm, and no gap is given where it ends well below the cells' lowest transitions. The index is at 633 nm, from ε∞ in a finite field, with that spectrum's dispersion.", "check_against_measurements": {"summary": "Against measurements on dense films and bulk glasses of oxides and oxynitrides, this method's mean error, and its root-mean-square error in a change, were: density 1% low and 5% (45 cases); Young's modulus 18% low and 21% (29 cases); index 1% high and 3% (34 cases); dielectric constant κ 3% low and 37% (76 cases); Tauc gap 13% low and 23% (31 cases, and 1 with no value). Over amorphous materials of all sorts, they were 1% high and 2% for 50 bond lengths, and 1% high and 13% for 53 coordination numbers. No formation energy or thermal conductivity was compared.", "properties": {"density": {"bar": "met", "least_change_taken_as_resolved": "12%"}, "Young's modulus": {"bar": "missed, with an error in a change of 21% (23% among films), against a bar of 11% and 64% for predicting no change", "least_change_taken_as_resolved": "26%"}, "refractive index": {"bar": "missed, with an error in a change of 4.1% among films, against a bar of 3.5% and 19% for predicting no change", "least_change_taken_as_resolved": "7%"}, "dielectric constant κ": {"bar": "missed, with an error in a change of 37% (45% among films), against a bar of 15% and 90% for predicting no change", "least_change_taken_as_resolved": "57%"}, "Tauc gap": {"bar": "missed, with an error in a change of 23%, against a bar of 9% and 39% for predicting no change", "least_change_taken_as_resolved": "26%"}, "mean bond length": {"bar": "missed, with an error in a change of 2.7% among films, against a bar of 2% and 22% for predicting no change", "least_change_taken_as_resolved": "4%"}, "mean coordination number": {"bar": "missed, with an error in a change of 13% (15% among films), against a bar of 10% and 69% for predicting no change", "least_change_taken_as_resolved": "17%"}}}, "atoms_in_the_cell": {"Al": 14, "O": 66, "Ta": 18}, "density_g_per_cm3": 6.45, "youngs_modulus_gpa": 121.567, "mean_coordination": 5.375, "mean_bond_length_angstrom": 1.921, "formation_energy_ev_per_atom": -3.097, "static_dielectric_constant": 15.567, "refractive_index": 1.979, "tauc_gap_ev": 4.892, "bulk_modulus_gpa": 106.492, "shear_modulus_gpa": 46.409, "electronic_dielectric_constant": 3.784, "hse06_gap_between_levels_at_gamma_ev": 4.678, "failures": [], "structure_from_the_learned_potential": {"cubic_cell_side_angstrom": 10.667, "positions_angstrom": {"Al": [[3.652, 6.502, 2.663], [6.701, 0.145, 1.825], [8.588, 4.073, 2.85], [2.55, 5.626, 5.223], [6.381, 7.446, 3.099], [4.259, 4.145, 1.086], [6.09, 8.952, 5.684], [2.841, 3.542, 8.999], [7.57, 1.27, 4.824], [3.249, 1.728, 3.08], [0.061, 4.441, 4.831], [2.056, 6.12, 10.666], [4.117, 9.472, 3.075], [0.821, 5.23, 7.769]], "O": [[10.036, 4.144, 7.863], [7.919, 8.15, 2.518], [5.924, 4.113, 0.499], [4.422, 4.269, 8.577], [0.371, 6.965, 8.213], [4.36, 9.619, 6.088], [7.575, 10.644, 3.361], [3.093, 0.959, 1.491], [2.121, 6.705, 3.753], [5.522, 9.512, 1.778], [2.801, 9.188, 8.304], [1.882, 4.08, 4.689], [10.606, 2.733, 5.512], [6.894, 5.391, 7.995], [0.914, 10.655, 9.982], [8.928, 4.786, 4.937], [5.234, 2.002, 7.09], [4.173, 3.236, 2.631], [5.268, 8.462, 4.093], [5.721, 7.875, 7.131], [8.554, 2.332, 3.727], [4.293, 10.002, 10.241], [2.307, 9.64, 3.606], [3.724, 2.563, 5.034], [0.229, 9.768, 7.547], [5.341, 6.743, 1.878], [10.43, 1.064, 1.669], [6.072, 4.214, 6.039], [7.683, 3.105, 8.986], [8.425, 3.274, 1.232], [3.082, 5.446, 1.335], [4.311, 0.444, 3.756], [6.468, 0.05, 5.735], [9.5, 9.091, 0.436], [0.643, 1.601, 7.49], [8.954, 5.753, 2.222], [1.745, 4.956, 9.368], [8.516, 8.653, 8.383], [7.82, 8.722, 5.283], [6.805, 6.517, 4.589], [1.628, 1.665, 3.853], [6.026, 2.085, 4.54], [6.064, 7.756, 9.913], [10.407, 8.284, 2.871], [2.116, 8.324, 5.919], [2.742, 0.799, 6.465], [5.547, 2.037, 9.507], [2.884, 1.553, 9.003], [8.496, 6.648, 10.237], [9.917, 0.151, 4.322], [0.739, 5.703, 5.971], [3.349, 3.134, 0.021], [0.541, 6.697, 0.685], [7.884, 0.644, 0.567], [3.395, 8.19, 1.963], [5.709, 1.513, 1.227], [4.161, 5.473, 4.157], [8.233, 1.918, 6.423], [10.245, 8.382, 5.317], [6.778, 4.285, 3.238], [2.112, 3.707, 7.308], [10.439, 3.765, 3.135], [3.3, 7.291, 10.127], [3.343, 6.282, 6.688], [9.4, 1.216, 9.193], [8.577, 6.74, 6.94]], "Ta": [[1.712, 0.094, 8.289], [5.292, 3.833, 4.156], [7.068, 2.673, 0.158], [8.886, 9.21, 3.892], [10.406, 1.809, 3.406], [7.541, 5.541, 5.905], [1.86, 2.464, 5.882], [10.019, 8.148, 7.269], [4.086, 1.215, 10.602], [7.423, 7.108, 8.79], [1.267, 8.322, 4.226], [9.516, 2.369, 7.675], [4.596, 8.277, 0.368], [9.512, 7.175, 1.225], [4.688, 0.882, 5.68], [9.787, 0.197, 0.105], [5.94, 3.463, 8.026], [3.686, 8.091, 7.056]]}}, "structure_relaxed_by_dft": {"cubic_cell_side_angstrom": 10.649, "positions_angstrom": {"Al": [[3.634, 6.489, 2.659], [6.688, 0.136, 1.81], [8.565, 4.081, 2.86], [2.541, 5.626, 5.223], [6.362, 7.435, 3.083], [4.277, 4.152, 1.088], [6.088, 8.93, 5.684], [2.849, 3.523, 8.983], [7.556, 1.275, 4.815], [3.24, 1.728, 3.095], [0.05, 4.457, 4.826], [2.05, 6.104, 10.642], [4.101, 9.457, 3.066], [0.845, 5.227, 7.77]], "O": [[10.04, 4.151, 7.859], [7.886, 8.154, 2.486], [5.933, 4.099, 0.491], [4.423, 4.272, 8.567], [0.414, 6.95, 8.237], [4.374, 9.585, 6.112], [7.548, 10.63, 3.352], [3.084, 0.955, 1.505], [2.1, 6.675, 3.736], [5.499, 9.494, 1.767], [2.797, 9.166, 8.289], [1.861, 4.08, 4.702], [10.556, 2.747, 5.514], [6.9, 5.366, 7.981], [0.939, 10.638, 9.979], [8.904, 4.793, 4.904], [5.194, 2.002, 7.084], [4.158, 3.235, 2.623], [5.258, 8.454, 4.086], [5.754, 7.826, 7.119], [8.525, 2.341, 3.715], [4.275, 10.0, 10.204], [2.306, 9.635, 3.603], [3.701, 2.548, 5.008], [0.25, 9.733, 7.522], [5.318, 6.717, 1.877], [10.406, 1.061, 1.668], [6.05, 4.212, 6.035], [7.711, 3.094, 8.962], [8.442, 3.281, 1.238], [3.07, 5.431, 1.33], [4.306, 0.438, 3.753], [6.475, 0.046, 5.737], [9.477, 9.07, 0.426], [0.634, 1.606, 7.469], [8.928, 5.751, 2.235], [1.748, 4.923, 9.365], [8.52, 8.639, 8.339], [7.809, 8.674, 5.269], [6.772, 6.493, 4.558], [1.615, 1.662, 3.872], [6.004, 2.076, 4.542], [6.05, 7.76, 9.891], [10.383, 8.275, 2.859], [2.143, 8.275, 5.908], [2.731, 0.78, 6.458], [5.568, 2.034, 9.487], [2.882, 1.565, 8.983], [8.476, 6.651, 10.223], [9.86, 0.177, 4.344], [0.721, 5.73, 5.969], [3.374, 3.135, 0.021], [0.54, 6.684, 0.677], [7.874, 0.655, 0.565], [3.378, 8.174, 1.952], [5.699, 1.515, 1.228], [4.141, 5.472, 4.158], [8.177, 1.962, 6.41], [10.238, 8.387, 5.294], [6.754, 4.267, 3.23], [2.115, 3.714, 7.292], [10.428, 3.77, 3.131], [3.289, 7.265, 10.076], [3.343, 6.233, 6.706], [9.395, 1.204, 9.162], [8.594, 6.696, 6.943]], "Ta": [[1.712, 0.101, 8.26], [5.267, 3.825, 4.159], [7.097, 2.657, 0.165], [8.862, 9.201, 3.875], [10.377, 1.822, 3.401], [7.511, 5.537, 5.893], [1.836, 2.455, 5.882], [10.035, 8.097, 7.243], [4.086, 1.23, 10.599], [7.407, 7.111, 8.756], [1.269, 8.306, 4.211], [9.475, 2.394, 7.659], [4.573, 8.276, 0.348], [9.491, 7.165, 1.216], [4.684, 0.865, 5.676], [9.795, 0.191, 0.091], [5.939, 3.453, 8.025], [3.689, 8.045, 7.074]]}}, "run_times": ["melt and quench on the learned potential PET-MAD-S 1.6 (with VASP's single points, to correct its pressure), 6 runs (98 to 99 atoms): 3,941 to 5,619 s each on 4 vCPUs (AMD EPYC, Intel Xeon).", "r²SCAN+rVV10 relaxation in VASP, 6 runs (98 to 99 atoms): 377 to 1,003 s each on 16 vCPUs (AMD EPYC, Intel Xeon).", "r²SCAN response to a field in VASP, 4 runs (98 to 99 atoms): 983 to 2,695 s each on 16 vCPUs (AMD EPYC, Intel Xeon).", "r²SCAN+rVV10 force constants in VASP, 4 runs (98 to 99 atoms): 425 to 1,130 s each on 16 vCPUs (AMD EPYC).", "r²SCAN+rVV10 elastic constants in VASP, 6 runs (98 to 99 atoms): 780 to 1,467 s each on 16 vCPUs (AMD EPYC, Intel Xeon).", "HSE06 levels in VASP, 4 runs (98 to 99 atoms): 114 to 232 s each on 16 vCPUs (AMD EPYC, Intel Xeon).", "r²SCAN optical spectrum in VASP, 4 runs (98 to 99 atoms): 412 to 743 s each on 16 vCPUs (AMD EPYC, Intel Xeon)."]}